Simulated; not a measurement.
{"formula": "URh5Zn2", "space_group": "I4/mmm", "property": "magnetic ground state among collinear orders", "method": {"name": "r²SCAN", "program": "dft", "known_error": "On metals with no moment on V to Ni or in an f shell in our tests, it told rightly whether a magnet has a net moment or is an antiferromagnet in 4 of 7, gave moments to 7 of 18 that have no magnetic order, and made weak magnets' moments several times too large. Its competing phases and elements may have used any of our builds. Put on one zero, their energies agreed within 0.13 meV per atom in nine of ten, but about one magnetic run in fifty ended in another state."}, "notes": ["The moments are spins alone, and a site's is that within a sphere whose radius is about 0.4 of its atom's shortest bond.", "A label such as Rh1 counts that element's sites, in the structure's order.", "The values with spin–orbit coupling rest on a further run, with no atom moved and the spins started along c. All the others leave it out.", "DFT can miss strong correlation in the 5f bands of uranium, so the real states at the Fermi level may be quite different.", "The magnetic orders were compared without spin–orbit coupling, which is strong on Rh, and can change which is lowest."], "caution": "Some of these results are doubtful; see the notes after them.", "structure": {"cell": {"a": 4.101, "c": 13.885}, "sites": [["U", "2a", 0, 0, 0], ["Rh", "2b", 0, 0, 0.5], ["Rh", "8g", 0, 0.5, 0.1337], ["Zn", "4e", 0, 0, 0.2506]], "relaxed_in": "r²SCAN", "starting_structure": "a calculated one from the Alexandria database"}, "values": {"magnetic_order": "ferrimagnetic", "kind_of_order_is_decided_in_this_method": false, "net_moment_μB_per_formula_unit": 0.51, "magnetisation_T": 0.05, "site_moments_μB": {"U": -0.27, "Rh1": 0.32, "Rh2": 0.14}, "spin_polarisation_at_fermi_level_percent": -19, "with_spin_orbit": {"sizes_of_spin_moments_μB": {"U": 0.2, "Rh": {"from": 0.13, "to": 0.3}}, "net_spin_moment_μB_per_formula_unit": 0.5}, "without_it_on_the_same_k_points": {"sizes_of_spin_moments_μB": {"U": 0.27, "Rh": {"from": 0.15, "to": 0.33}}, "net_spin_moment_μB_per_formula_unit": 0.52}, "list_of_orders": [{"order": "the ground state's order (spins opposed in all of the Rh1–U pairs at 2.90 Å and all at 6.94 Å)", "energy_meV_per_magnetic_atom": 0}, {"order": "spins opposed in all of the Rh1–U pairs at 2.90 Å and none at 6.94 Å (0.1 μB on U)", "energy_meV_per_magnetic_atom": 4.0}, {"order": "no moments", "energy_meV_per_magnetic_atom": 5.6}]}, "ground_state": {"method": "r²SCAN", "program": "dft", "energy_above_hull_meV_per_atom": 0}, "notes_on_the_results": {"notes": ["By their coarse meshes of k-points, the list's energies can be several meV off.", "The polarisation is averaged over about 0.1 eV, and is negative since it favours the minority spin.", "The magnetic order is undecided, since the lowest states are too close to rank with confidence. One of them has opposed spins and no net moment, and the values are for another. Spins are opposed in all of the Rh1–U pairs at 2.90 Å and in none of the Rh1–Rh1 pairs at 4.10 Å. DFT often gives a metal weak moments that the real one lacks, so this one's may not be real.", "This is the lowest state found from eight collinear starts. The list's distances and energies, per magnetic atom, are from rougher runs with fewer k-points, on the structure relaxed from parallel spins. Some spins of a parallel start turned over by themselves, so there is no relaxed parallel state to compare with. The atoms that count as magnetic here are all of the U and 1/5 of the Rh."]}}